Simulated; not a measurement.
{"formula": "HgZnO2", "space_group": "I-42d", "property": "Bader charges", "method": {"name": "r²SCAN, with Bader's analysis of the density", "program": "our DFT code", "known_error": "In our tests on over 100 crystals, our DFT code's and VASP's mean charges of an element differed by 0.01 e in the median, and by about 0.3 e at most, in perchlorates, where our DFT code's match a calculation with all the electrons."}, "notes": ["A Bader charge is not an oxidation state: in a salt it's usually smaller, and in an alloy it also counts how the atoms share the space.", "Our own script averages the atoms' charges, and gives any maximum of the density on a bond between two like atoms of a non-metal or metalloid to those atoms.", "Electrons between the atoms, as in an electride, count as an atom's unless the density has a maximum there.", "The values leave out spin–orbit coupling."], "caution": "The crystal's structure or ground state is in some doubt; see the notes after the results.", "values": {"mean_charges_e": {"Hg": 0.93, "Zn": 1.3, "O": -1.11}, "mean_basin_volumes_Å3": {"Hg": 20.5, "Zn": 10.6, "O": 13.2}}, "structure": {"cell": {"a": 4.999, "c": 9.194}, "sites": [["Hg", "4a", 0, 0, 0], ["Zn", "4b", 0, 0, 0.5], ["O", "8d", 0.3032, 0.25, 0.125]], "relaxed_in": "r²SCAN", "starting_structure": "a calculated one from the Alexandria database"}, "ground_state": {"method": "r²SCAN", "program": "our DFT code", "energy_above_hull_meV_per_atom": 97, "magnetic_order": "none"}, "notes_on_the_results": {"notes": ["The remaining notes are on the crystal's structure and ground state.", "Another structure of this formula, one built by analogy with a form of HgCdO₂, in space group R-3m, lies 39 meV per atom below the crystal.", "The ground state's bands, in r²SCAN, touch or overlap only slightly, and that functional can close a real gap."]}, "run_times": {"this_property": ["Our DFT code, r²SCAN single point with Bader charges (8 atoms, 800 k-points): 15 s on 4 vCPUs (AMD EPYC)."]}}